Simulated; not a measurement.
{"formula": "CaMgCu4", "space_group": "F-43m", "property": "Bader charges", "method": {"name": "r²SCAN, with Bader's analysis of the density", "program": "our DFT code", "known_error": "In our tests on over 100 crystals, our DFT code's and VASP's mean charges of an element differed by 0.01 e in the median, and by about 0.3 e at most, in perchlorates, where our DFT code's match a calculation with all the electrons."}, "notes": ["A Bader charge is not an oxidation state: in a salt it's usually smaller, and in an alloy it also counts how the atoms share the space.", "Our own script averages the atoms' charges, and gives any maximum of the density on a bond between two like atoms of a non-metal or metalloid to those atoms.", "Electrons between the atoms, as in an electride, count as an atom's unless the density has a maximum there."], "values": {"mean_charges_e": {"Ca": 1.29, "Mg": 1.47, "Cu": -0.69}, "mean_basin_volumes_Å3": {"Ca": 12.8, "Mg": 7.1, "Cu": 18.2}}, "structure": {"cell": {"a": 7.185}, "sites": [["Ca", "4a", 0, 0, 0], ["Mg", "4c", 0.25, 0.25, 0.25], ["Cu", "16e", 0.6239, 0.6239, 0.6239]], "relaxed_in": "r²SCAN", "starting_structure": "a calculated one, made by putting other elements into a structure from the Materials Project or the Crystallography Open Database and relaxing it with the learned potential PET-OMat"}, "ground_state": {"method": "r²SCAN", "program": "our DFT code", "energy_above_hull_meV_per_atom": 0, "magnetic_order": "none"}, "run_times": {"this_property": ["Our DFT code, r²SCAN single point with Bader charges (6 atoms, 1,024 k-points): 11 s on 4 vCPUs (AMD EPYC)."]}}